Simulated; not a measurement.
{"formula": "Ta4WMo5", "space_group": "P4/mmm", "property": "optical response and colour of a metal", "method": {"name": "r²SCAN", "program": "dft", "known_error": "In our tests on 21 metals, its reflectance near 633 nm missed the measured one by 4 percentage points in the median, but by 19 to 28 in copper, TiN and AuAl₂, and in an earlier test by 38 in VN."}, "notes": ["The spectrum is that of independent particles, without local fields or spin–orbit coupling. The free electrons' damping isn't calculated, but taken as 0.1 eV. The transitions between bands are smeared by 0.1 eV, and their lifetimes, which would smooth peaks and dips, are left out.", "A reflectance is a flat surface's at normal incidence, and the colour is that of its mirror reflection in daylight. They and ε are means over polarisations. The film is free-standing and has that mean ε, and the sunlight is AM1.5G. The sphere is far smaller than the wavelength, and a value for a range is a mean over photon energy.", "The lowest plasmon is taken as the first energy at which ε₁ rises through zero with an ε₂ under 2, or under 5 if that zero is sharp. The strongest peak of energy loss can lie far higher. Over 8 eV ε₁ often grazes zero, so the plasmon can be many eV wide, and another zero could have counted. Its energy hasn't been tested against measurement."], "values": {"unscreened_plasma_energy_of_free_electrons_eV": 7.33, "least_unscreened_plasma_energy_over_polarisations_eV": 6.85, "polarisation_of_plasmon_and_onset": "none, as they are those of the mean ε", "lowest_plasmon_eV": 11.69, "interband_onset_eV": null, "reflectance_percent": {"450 nm": 51, "550 nm": 51, "633 nm": 56, "650 nm": 58}, "permittivity_at_633_nm": {"ε1": -3.3, "ε2": 18}, "interband_ε2": {"0.5 eV": 45, "0.75 eV": 31, "1 eV": 28, "1.25 eV": 31, "1.5 eV": 26, "2 eV": 18, "3 eV": 19, "5 eV": 18}, "plasmonic_quality_−ε1/ε2_at_633_nm": 0.18, "colour_CIELAB": {"L*": 77, "a*": 3, "b*": 1, "C*": 3}, "sunlight_absorbed_by_an_opaque_piece_percent": 35, "daylight_through_a_10_nm_film_percent": 23, "width_of_hyperbolic_range_eV": 0.0, "absorption_of_a_small_sphere_in_water_um2_per_um3": {"400 to 700 nm": 12, "700 to 1350 nm": 4.2}, "mean_interband_ε2_from_800_to_2500_nm": 31}, "structure": {"cell": {"a": 3.203, "c": 16.044}, "sites": [["Ta", "2g", 0, 0, 0.1987], ["Ta", "2g", 0, 0, 0.3994], ["W", "1a", 0, 0, 0], ["Mo", "1d", 0.5, 0.5, 0.5], ["Mo", "2h", 0.5, 0.5, 0.0966], ["Mo", "2h", 0.5, 0.5, 0.2983]], "relaxed_in": "r²SCAN", "starting_structure": "a calculated one from the Alexandria database"}, "ground_state": {"method": "r²SCAN", "program": "dft", "energy_above_hull_meV_per_atom": 13, "magnetic_order": "none"}, "notes_on_the_results": {"notes": ["The free electrons' plasma energy is 7.33 eV (7.6 across c and 6.9 along c). The mean ε₁ first rises through zero at 2.12 eV, but with an ε₂ of 18 that is too damped to count as a plasmon. The lowest zero that is sharp, or has little loss, is the plasmon at 11.69 eV.", "Up to 8 eV, the mean ε₂ of the transitions between bands has a local peak of 22 at 4.4 eV. It is already over 1 at 0.3 eV, the lowest energy that is looked at, so no onset is given. A clear window, in which it stays under 1 just above the plasmon, is looked for only where the plasmon lies under 5 eV.", "The absorption of a small sphere of it in water has no strong, clear peak between 0.5 and 5 eV, but rises to 29 μm² per μm³ by 5 eV. The sphere's plasmon needs ε₁ near −3.5 and a small ε₂."]}, "run_times": {"this_property": ["r²SCAN single point with independent-particle optics (10 atoms, 392 k-points, 170 bands, k·p interpolation between the k-points): 2.5 min on 4 vCPUs (AMD EPYC)."]}}